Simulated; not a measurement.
{"series": "dissociative adsorption, as a guest atom changes (reaction: B₂H₆(g) → BH₃* + BH₃(g); crystal: Si; face: (001)-2×1; cover of the other sites: H; at the two atoms of one dimer (bare Si and bare Si))", "what_changes": "a guest atom", "about": "These values are gathered from the members' own records, and the series may have further members that aren't given here. A pair of members is compared in the methods that have both. The methods disagree on it if two put it in opposite orders, each by more than any stated margin, and it's otherwise too close to tell if one is within that margin. Signs are counted likewise. A percentage is null where the mean size is within the margin. Agreement between methods doesn't show that they're right.", "quantities": [{"quantity": "the largest rise on the whole way from the reactants to the products, any desorption included, in eV", "methods_and_checks": [{"for": ["none", "with one As atom in the nearest like top site that isn't bonded to the site", "with one As atom just under the site", "with one C atom in the nearest like top site that isn't bonded to the site", "with one C atom just under the site", "with one Ga atom in the nearest like top site that isn't bonded to the site", "with one Ga atom just under the site", "with one P atom in the nearest like top site that isn't bonded to the site", "with one P atom just under the site", "with one Sb atom in the nearest like top site that isn't bonded to the site", "with one Sb atom just under the site", "with one Sn atom in the nearest like top site that isn't bonded to the site", "with one Sn atom just under the site"], "about": "Plane-wave PAW DFT on slabs in the DFT code, with no zero-point terms. A learned potential proposed the structures, r²SCAN+rVV10 converged them, and any other method is a single point on those. This sort of step missed our check against measurements. Against 3 measured activation energies of hydrides' and HCl's sticking on Si(001) and Ge(001), with zero-point terms added and the lowest of our mechanisms for each, r²SCAN+rVV10 was off by 0.33 eV on average (98% of their mean size), and too low in each. On the same structures the error was 0.26 eV (77%) in HSE06-D3(BJ), 0.21 eV (62%) in rev-vdW-DF2, 0.19 eV (57%) in RPBE. An apparent activation energy of sticking is only a rough measure of the saddle's energy from the gas. RPBE has no dispersion term, so can put a state that dispersion binds, as it does a large adsorbed molecule, far too high. The methods' agreement is therefore also counted without it."}, {"for": ["with one Ge atom in the nearest like top site that isn't bonded to the site", "with one Ge atom just under the site"], "about": "Plane-wave PAW DFT on slabs in the DFT code, with no zero-point terms. A learned potential proposed the structures, r²SCAN+rVV10 converged them, and any other method is a single point on those. This sort of step missed our check against measurements. Against 3 measured activation energies of hydrides' and HCl's sticking on Si(001) and Ge(001), with zero-point terms added and the lowest of our mechanisms for each, r²SCAN+rVV10 was off by 0.33 eV on average (98% of their mean size), and too low in each. On the same structures the error was 0.26 eV (77%) in HSE06-D3(BJ), 0.21 eV (62%) in rev-vdW-DF2, 0.19 eV (57%) in RPBE. An apparent activation energy of sticking is only a rough measure of the saddle's energy from the gas. RPBE has no dispersion term, so can put a state that dispersion binds, as it does a large adsorbed molecule, far too high. The methods' agreement is therefore also counted without it. A value “on a cluster” is a hybrid's on the slab, corrected to the named method on a cluster that is cut from it, and so isn't independent of that hybrid's."}], "members": [{"member": "none", "note": "Its own record says why its value may be off, so it's left out here."}, {"member": "with one As atom in the nearest like top site that isn't bonded to the site", "note": "Its own record lists a doubt.", "r²SCAN+rVV10": 0.58, "HSE06-D3(BJ)": 0.63, "rev-vdW-DF2": 0.55, "RPBE": 0.32}, {"member": "with one As atom just under the site", "note": "Its own record says why its value may be off, so it's left out here."}, {"member": "with one C atom in the nearest like top site that isn't bonded to the site", "note": "No path was found."}, {"member": "with one C atom just under the site", "r²SCAN+rVV10": 0.58, "HSE06-D3(BJ)": 0.64, "rev-vdW-DF2": 0.56, "RPBE": 0.31}, {"member": "with one Ga atom in the nearest like top site that isn't bonded to the site", "note": "No path was found."}, {"member": "with one Ga atom just under the site", "note": "Its value was withheld."}, {"member": "with one Ge atom in the nearest like top site that isn't bonded to the site", "r²SCAN+rVV10": 0.59, "CCSD(T) on a cluster": 0.42, "HSE06-D3(BJ)": 0.64, "rev-vdW-DF2": 0.56, "RPBE": 0.33, "ωB97M-V on a cluster": 0.45}, {"member": "with one Ge atom just under the site", "r²SCAN+rVV10": 0.59, "CCSD(T) on a cluster": 0.41, "HSE06-D3(BJ)": 0.64, "rev-vdW-DF2": 0.56, "RPBE": 0.33, "ωB97M-V": 0.44}, {"member": "with one P atom in the nearest like top site that isn't bonded to the site", "r²SCAN+rVV10": 0.57, "HSE06-D3(BJ)": 0.61, "rev-vdW-DF2": 0.54, "RPBE": 0.32}, {"member": "with one P atom just under the site", "note": "Its own record says why its value may be off, so it's left out here."}, {"member": "with one Sb atom in the nearest like top site that isn't bonded to the site", "r²SCAN+rVV10": 0.59, "HSE06-D3(BJ)": 0.64, "rev-vdW-DF2": 0.56, "RPBE": 0.33}, {"member": "with one Sb atom just under the site", "note": "Its own record says why its value may be off, so it's left out here."}, {"member": "with one Sn atom in the nearest like top site that isn't bonded to the site", "note": "Its own record lists a doubt.", "r²SCAN+rVV10": 0.59, "HSE06-D3(BJ)": 0.64, "rev-vdW-DF2": 0.56, "RPBE": 0.33}, {"member": "with one Sn atom just under the site", "note": "Its own record says why its value may be off, so it's left out here."}], "agreement": {"margin": 0.03, "all methods but RPBE and CCSD(T) on a cluster and ωB97M-V on a cluster": {"on_each_member's_sign": {"agree": 7, "disagree": 0}, "on_each_pair's_order": {"agree": 0, "disagree": 0, "too_close_to_tell": 21}}, "all methods": {"on_each_member's_sign": {"agree": 7, "disagree": 0}, "on_each_pair's_order": {"agree": 0, "disagree": 0, "too_close_to_tell": 21}}, "HSE06-D3(BJ) against r²SCAN+rVV10": {"on_each_member's_sign": {"agree": 7, "disagree": 0}, "on_each_pair's_order": {"agree": 0, "disagree": 0, "too_close_to_tell": 21}, "mean_difference": 0.05, "mean_absolute_difference_as_percent_of_the_mean_size": 8.6, "mean_absolute_difference_in_changes_between_members_as_percent_of_their_mean_size": null}, "rev-vdW-DF2 against r²SCAN+rVV10": {"on_each_member's_sign": {"agree": 7, "disagree": 0}, "on_each_pair's_order": {"agree": 0, "disagree": 0, "too_close_to_tell": 21}, "mean_difference": -0.0286, "mean_absolute_difference_as_percent_of_the_mean_size": 4.9, "mean_absolute_difference_in_changes_between_members_as_percent_of_their_mean_size": null}, "RPBE against r²SCAN+rVV10": {"on_each_member's_sign": {"agree": 7, "disagree": 0}, "on_each_pair's_order": {"agree": 0, "disagree": 0, "too_close_to_tell": 21}, "mean_difference": -0.26, "mean_absolute_difference_as_percent_of_the_mean_size": 44.5, "mean_absolute_difference_in_changes_between_members_as_percent_of_their_mean_size": null}, "CCSD(T) on a cluster against r²SCAN+rVV10": {"on_each_member's_sign": {"agree": 2, "disagree": 0}, "on_each_pair's_order": {"agree": 0, "disagree": 0, "too_close_to_tell": 1}, "mean_difference": -0.175, "mean_absolute_difference_as_percent_of_the_mean_size": 29.7, "mean_absolute_difference_in_changes_between_members_as_percent_of_their_mean_size": null}}}, {"quantity": "the adsorption energy, in eV", "methods_and_checks": [{"for": ["none", "with one As atom in the nearest like top site that isn't bonded to the site", "with one As atom just under the site", "with one C atom in the nearest like top site that isn't bonded to the site", "with one C atom just under the site", "with one Ga atom in the nearest like top site that isn't bonded to the site", "with one Ga atom just under the site", "with one P atom in the nearest like top site that isn't bonded to the site", "with one P atom just under the site", "with one Sb atom in the nearest like top site that isn't bonded to the site", "with one Sb atom just under the site", "with one Sn atom in the nearest like top site that isn't bonded to the site", "with one Sn atom just under the site"], "about": "Plane-wave PAW DFT on slabs in the DFT code, with no zero-point terms. A learned potential proposed the structures, r²SCAN+rVV10 converged them, and any other method is a single point on those. This sort of step missed our check against measurements. Against 3 measured activation energies of hydrides' and HCl's sticking on Si(001) and Ge(001), with zero-point terms added and the lowest of our mechanisms for each, r²SCAN+rVV10 was off by 0.33 eV on average (98% of their mean size), and too low in each. On the same structures the error was 0.26 eV (77%) in HSE06-D3(BJ), 0.21 eV (62%) in rev-vdW-DF2, 0.19 eV (57%) in RPBE. An apparent activation energy of sticking is only a rough measure of the saddle's energy from the gas. RPBE has no dispersion term, so can put a state that dispersion binds, as it does a large adsorbed molecule, far too high. The methods' agreement is therefore also counted without it."}, {"for": ["with one Ge atom in the nearest like top site that isn't bonded to the site", "with one Ge atom just under the site"], "about": "Plane-wave PAW DFT on slabs in the DFT code, with no zero-point terms. A learned potential proposed the structures, r²SCAN+rVV10 converged them, and any other method is a single point on those. This sort of step missed our check against measurements. Against 3 measured activation energies of hydrides' and HCl's sticking on Si(001) and Ge(001), with zero-point terms added and the lowest of our mechanisms for each, r²SCAN+rVV10 was off by 0.33 eV on average (98% of their mean size), and too low in each. On the same structures the error was 0.26 eV (77%) in HSE06-D3(BJ), 0.21 eV (62%) in rev-vdW-DF2, 0.19 eV (57%) in RPBE. An apparent activation energy of sticking is only a rough measure of the saddle's energy from the gas. RPBE has no dispersion term, so can put a state that dispersion binds, as it does a large adsorbed molecule, far too high. The methods' agreement is therefore also counted without it. A value “on a cluster” is a hybrid's on the slab, corrected to the named method on a cluster that is cut from it, and so isn't independent of that hybrid's."}], "members": [{"member": "none", "note": "Its own record lists a doubt. Its largest rise ends at a product far above its lowest.", "r²SCAN+rVV10": -0.27, "HSE06-D3(BJ)": -0.38, "rev-vdW-DF2": -0.29, "RPBE": 0.21}, {"member": "with one As atom in the nearest like top site that isn't bonded to the site", "note": "Its own record lists a doubt.", "r²SCAN+rVV10": -0.29, "HSE06-D3(BJ)": -0.37, "rev-vdW-DF2": -0.28, "RPBE": 0.09}, {"member": "with one As atom just under the site", "note": "Its own record lists a doubt. ", "r²SCAN+rVV10": -0.22, "HSE06-D3(BJ)": -0.31, "rev-vdW-DF2": -0.25, "RPBE": 0.13}, {"member": "with one C atom in the nearest like top site that isn't bonded to the site", "r²SCAN+rVV10": -0.26, "HSE06-D3(BJ)": -0.36, "rev-vdW-DF2": -0.28, "RPBE": 0.18}, {"member": "with one C atom just under the site", "r²SCAN+rVV10": -0.36, "HSE06-D3(BJ)": -0.47, "rev-vdW-DF2": -0.37, "RPBE": 0.19}, {"member": "with one Ga atom in the nearest like top site that isn't bonded to the site", "r²SCAN+rVV10": -0.38, "HSE06-D3(BJ)": -0.47, "rev-vdW-DF2": -0.35, "RPBE": 0.12}, {"member": "with one Ga atom just under the site", "note": "Its own record lists a doubt. Its largest rise ends at a product far above its lowest.", "r²SCAN+rVV10": -0.3, "HSE06-D3(BJ)": -0.36, "rev-vdW-DF2": -0.26, "RPBE": 0.2}, {"member": "with one Ge atom in the nearest like top site that isn't bonded to the site", "r²SCAN+rVV10": -0.27, "CCSD(T) on a cluster": -0.2, "HSE06-D3(BJ)": -0.36, "rev-vdW-DF2": -0.27, "RPBE": 0.12, "ωB97M-V on a cluster": -0.31}, {"member": "with one Ge atom just under the site", "r²SCAN+rVV10": -0.28, "CCSD(T) on a cluster": -0.24, "HSE06-D3(BJ)": -0.35, "rev-vdW-DF2": -0.27, "RPBE": 0.11, "ωB97M-V": -0.34}, {"member": "with one P atom in the nearest like top site that isn't bonded to the site", "r²SCAN+rVV10": -0.3, "HSE06-D3(BJ)": -0.37, "rev-vdW-DF2": -0.29, "RPBE": 0.07}, {"member": "with one P atom just under the site", "note": "Its own record lists a doubt. ", "r²SCAN+rVV10": -0.22, "HSE06-D3(BJ)": -0.32, "rev-vdW-DF2": -0.26, "RPBE": 0.17}, {"member": "with one Sb atom in the nearest like top site that isn't bonded to the site", "r²SCAN+rVV10": -0.3, "HSE06-D3(BJ)": -0.38, "rev-vdW-DF2": -0.29, "RPBE": 0.09}, {"member": "with one Sb atom just under the site", "note": "Its own record lists a doubt. ", "r²SCAN+rVV10": -0.21, "HSE06-D3(BJ)": -0.31, "rev-vdW-DF2": -0.25, "RPBE": 0.17}, {"member": "with one Sn atom in the nearest like top site that isn't bonded to the site", "note": "Its own record lists a doubt.", "r²SCAN+rVV10": -0.28, "HSE06-D3(BJ)": -0.37, "rev-vdW-DF2": -0.27, "RPBE": 0.12}, {"member": "with one Sn atom just under the site", "note": "Its own record lists a doubt. Its largest rise ends at a product far above its lowest.", "r²SCAN+rVV10": -0.27, "HSE06-D3(BJ)": -0.37, "rev-vdW-DF2": -0.28, "RPBE": 0.24}], "agreement": {"margin": 0.03, "all methods but RPBE and CCSD(T) on a cluster and ωB97M-V on a cluster": {"on_each_member's_sign": {"agree": 15, "disagree": 0}, "on_each_pair's_order": {"agree": 32, "disagree": 0, "too_close_to_tell": 73}}, "all methods": {"on_each_member's_sign": {"agree": 0, "disagree": 15}, "on_each_pair's_order": {"agree": 11, "disagree": 16, "too_close_to_tell": 78}}, "HSE06-D3(BJ) against r²SCAN+rVV10": {"on_each_member's_sign": {"agree": 15, "disagree": 0}, "on_each_pair's_order": {"agree": 55, "disagree": 0, "too_close_to_tell": 50}, "mean_difference": -0.0893, "mean_absolute_difference_as_percent_of_the_mean_size": 31.8, "mean_absolute_difference_in_changes_between_members_as_percent_of_their_mean_size": 33.0}, "rev-vdW-DF2 against r²SCAN+rVV10": {"on_each_member's_sign": {"agree": 15, "disagree": 0}, "on_each_pair's_order": {"agree": 32, "disagree": 0, "too_close_to_tell": 73}, "mean_difference": -0.00333, "mean_absolute_difference_as_percent_of_the_mean_size": 6.9, "mean_absolute_difference_in_changes_between_members_as_percent_of_their_mean_size": 53.1}, "RPBE against r²SCAN+rVV10": {"on_each_member's_sign": {"agree": 0, "disagree": 15}, "on_each_pair's_order": {"agree": 24, "disagree": 16, "too_close_to_tell": 65}, "mean_difference": 0.428, "mean_absolute_difference_as_percent_of_the_mean_size": 152.5, "mean_absolute_difference_in_changes_between_members_as_percent_of_their_mean_size": 135.5}, "CCSD(T) on a cluster against r²SCAN+rVV10": {"on_each_member's_sign": {"agree": 2, "disagree": 0}, "on_each_pair's_order": {"agree": 0, "disagree": 0, "too_close_to_tell": 1}, "mean_difference": 0.055, "mean_absolute_difference_as_percent_of_the_mean_size": 20.0, "mean_absolute_difference_in_changes_between_members_as_percent_of_their_mean_size": null}}}, {"quantity": "the reaction energy, in eV", "methods_and_checks": [{"for": ["none", "with one As atom in the nearest like top site that isn't bonded to the site", "with one As atom just under the site", "with one C atom in the nearest like top site that isn't bonded to the site", "with one C atom just under the site", "with one Ga atom in the nearest like top site that isn't bonded to the site", "with one Ga atom just under the site", "with one P atom in the nearest like top site that isn't bonded to the site", "with one P atom just under the site", "with one Sb atom in the nearest like top site that isn't bonded to the site", "with one Sb atom just under the site", "with one Sn atom in the nearest like top site that isn't bonded to the site", "with one Sn atom just under the site"], "about": "Plane-wave PAW DFT on slabs in the DFT code, with no zero-point terms. A learned potential proposed the structures, r²SCAN+rVV10 converged them, and any other method is a single point on those. This sort of step missed our check against measurements. Against 3 measured activation energies of hydrides' and HCl's sticking on Si(001) and Ge(001), with zero-point terms added and the lowest of our mechanisms for each, r²SCAN+rVV10 was off by 0.33 eV on average (98% of their mean size), and too low in each. On the same structures the error was 0.26 eV (77%) in HSE06-D3(BJ), 0.21 eV (62%) in rev-vdW-DF2, 0.19 eV (57%) in RPBE. An apparent activation energy of sticking is only a rough measure of the saddle's energy from the gas. RPBE has no dispersion term, so can put a state that dispersion binds, as it does a large adsorbed molecule, far too high. The methods' agreement is therefore also counted without it."}, {"for": ["with one Ge atom in the nearest like top site that isn't bonded to the site", "with one Ge atom just under the site"], "about": "Plane-wave PAW DFT on slabs in the DFT code, with no zero-point terms. A learned potential proposed the structures, r²SCAN+rVV10 converged them, and any other method is a single point on those. This sort of step missed our check against measurements. Against 3 measured activation energies of hydrides' and HCl's sticking on Si(001) and Ge(001), with zero-point terms added and the lowest of our mechanisms for each, r²SCAN+rVV10 was off by 0.33 eV on average (98% of their mean size), and too low in each. On the same structures the error was 0.26 eV (77%) in HSE06-D3(BJ), 0.21 eV (62%) in rev-vdW-DF2, 0.19 eV (57%) in RPBE. An apparent activation energy of sticking is only a rough measure of the saddle's energy from the gas. RPBE has no dispersion term, so can put a state that dispersion binds, as it does a large adsorbed molecule, far too high. The methods' agreement is therefore also counted without it. A value “on a cluster” is a hybrid's on the slab, corrected to the named method on a cluster that is cut from it, and so isn't independent of that hybrid's."}], "members": [{"member": "none", "note": "Its own record lists a doubt. Its largest rise ends at a product far above its lowest.", "r²SCAN+rVV10": -0.14, "HSE06-D3(BJ)": -0.09, "rev-vdW-DF2": -0.02, "RPBE": 0.18}, {"member": "with one As atom in the nearest like top site that isn't bonded to the site", "note": "Its own record lists a doubt.", "r²SCAN+rVV10": -0.15, "HSE06-D3(BJ)": -0.1, "rev-vdW-DF2": -0.03, "RPBE": 0.17}, {"member": "with one As atom just under the site", "note": "Its own record lists a doubt. ", "r²SCAN+rVV10": 0.49, "HSE06-D3(BJ)": 0.52, "rev-vdW-DF2": 0.5, "RPBE": 0.67}, {"member": "with one C atom in the nearest like top site that isn't bonded to the site", "r²SCAN+rVV10": -0.17, "HSE06-D3(BJ)": -0.11, "rev-vdW-DF2": -0.04, "RPBE": 0.13}, {"member": "with one C atom just under the site", "r²SCAN+rVV10": -0.16, "HSE06-D3(BJ)": -0.16, "rev-vdW-DF2": -0.04, "RPBE": 0.2}, {"member": "with one Ga atom in the nearest like top site that isn't bonded to the site", "r²SCAN+rVV10": -0.1, "HSE06-D3(BJ)": -0.06, "rev-vdW-DF2": 0.03, "RPBE": 0.23}, {"member": "with one Ga atom just under the site", "note": "Its own record lists a doubt. Its largest rise ends at a product far above its lowest.", "r²SCAN+rVV10": 0.36, "HSE06-D3(BJ)": 0.48, "rev-vdW-DF2": 0.37, "RPBE": 0.59}, {"member": "with one Ge atom in the nearest like top site that isn't bonded to the site", "r²SCAN+rVV10": -0.14, "CCSD(T) on a cluster": -0.14, "HSE06-D3(BJ)": -0.09, "rev-vdW-DF2": -0.01, "RPBE": 0.19, "ωB97M-V on a cluster": -0.19}, {"member": "with one Ge atom just under the site", "r²SCAN+rVV10": -0.13, "CCSD(T) on a cluster": -0.19, "HSE06-D3(BJ)": -0.07, "rev-vdW-DF2": 0.0, "RPBE": 0.2, "ωB97M-V": -0.25}, {"member": "with one P atom in the nearest like top site that isn't bonded to the site", "r²SCAN+rVV10": -0.15, "HSE06-D3(BJ)": -0.1, "rev-vdW-DF2": -0.03, "RPBE": 0.17}, {"member": "with one P atom just under the site", "note": "Its own record lists a doubt. ", "r²SCAN+rVV10": 0.48, "HSE06-D3(BJ)": 0.5, "rev-vdW-DF2": 0.48, "RPBE": 0.68}, {"member": "with one Sb atom in the nearest like top site that isn't bonded to the site", "r²SCAN+rVV10": -0.15, "HSE06-D3(BJ)": -0.1, "rev-vdW-DF2": -0.04, "RPBE": 0.16}, {"member": "with one Sb atom just under the site", "note": "Its own record lists a doubt. ", "r²SCAN+rVV10": 0.58, "HSE06-D3(BJ)": 0.6, "rev-vdW-DF2": 0.58, "RPBE": 0.73}, {"member": "with one Sn atom in the nearest like top site that isn't bonded to the site", "note": "Its own record lists a doubt.", "r²SCAN+rVV10": -0.13, "HSE06-D3(BJ)": -0.09, "rev-vdW-DF2": 0.0, "RPBE": 0.21}, {"member": "with one Sn atom just under the site", "note": "Its own record lists a doubt. Its largest rise ends at a product far above its lowest.", "r²SCAN+rVV10": -0.07, "HSE06-D3(BJ)": -0.03, "rev-vdW-DF2": 0.06, "RPBE": 0.27}], "agreement": {"margin": 0.03, "all methods but RPBE and CCSD(T) on a cluster and ωB97M-V on a cluster": {"on_each_member's_sign": {"agree": 7, "disagree": 1, "too_close_to_tell": 7}, "on_each_pair's_order": {"agree": 63, "disagree": 0, "too_close_to_tell": 42}}, "all methods": {"on_each_member's_sign": {"agree": 4, "disagree": 11}, "on_each_pair's_order": {"agree": 62, "disagree": 2, "too_close_to_tell": 41}}, "HSE06-D3(BJ) against r²SCAN+rVV10": {"on_each_member's_sign": {"agree": 14, "disagree": 0, "too_close_to_tell": 1}, "on_each_pair's_order": {"agree": 63, "disagree": 0, "too_close_to_tell": 42}, "mean_difference": 0.0453, "mean_absolute_difference_as_percent_of_the_mean_size": 20.0, "mean_absolute_difference_in_changes_between_members_as_percent_of_their_mean_size": 9.7}, "rev-vdW-DF2 against r²SCAN+rVV10": {"on_each_member's_sign": {"agree": 7, "disagree": 1, "too_close_to_tell": 7}, "on_each_pair's_order": {"agree": 67, "disagree": 0, "too_close_to_tell": 38}, "mean_difference": 0.0927, "mean_absolute_difference_as_percent_of_the_mean_size": 40.9, "mean_absolute_difference_in_changes_between_members_as_percent_of_their_mean_size": 19.4}, "RPBE against r²SCAN+rVV10": {"on_each_member's_sign": {"agree": 4, "disagree": 11}, "on_each_pair's_order": {"agree": 66, "disagree": 0, "too_close_to_tell": 39}, "mean_difference": 0.291, "mean_absolute_difference_as_percent_of_the_mean_size": 128.2, "mean_absolute_difference_in_changes_between_members_as_percent_of_their_mean_size": 24.9}, "CCSD(T) on a cluster against r²SCAN+rVV10": {"on_each_member's_sign": {"agree": 2, "disagree": 0}, "on_each_pair's_order": {"agree": 0, "disagree": 0, "too_close_to_tell": 1}, "mean_difference": -0.03, "mean_absolute_difference_as_percent_of_the_mean_size": 22.2, "mean_absolute_difference_in_changes_between_members_as_percent_of_their_mean_size": null}}}]}